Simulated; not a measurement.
{"formula": "Ag2ZnSiO4", "space_group": "I-4", "property": "electric field gradients and quadrupole couplings", "method": {"name": "r²SCAN", "program": "dft", "known_error": "In our tests on 74 crystals, 83 quadrupole couplings of various elements lay typically 10% from the measured ones, and within 25% four times in five, though small ones can be far off."}, "notes": ["The gradients are for atoms at rest. Vzz is the tensor's principal value of largest size. A coupling is the size of eQVzz/h, for the isotope's tabulated quadrupole moment Q (Stone, IAEA, INDC(NDS)-0833, 2021). A site's number counts its element's sites in the structure's order.", "The remaining notes are on the crystal's structure and ground state.", "r²SCAN puts Cu's and Ag's filled d levels too high, so such a compound's gap is typically 0.8 to 1.5 eV too narrow, and can close."], "structure": {"cell": {"a": 4.996, "c": 8.272}, "sites": [["Ag", "2a", 0, 0, 0], ["Ag", "2c", 0, 0.5, 0.25], ["Zn", "2b", 0, 0, 0.5], ["Si", "2d", 0, 0.5, 0.75], ["O", "8g", 0.1519, 0.2773, 0.6376]], "relaxed_in": "r²SCAN", "starting_structure": "a calculated one from the Alexandria database"}, "values": {"sites": {"Ag1": {"Vzz_1e21_V_per_m2": 4.56, "asymmetry": 0.0}, "Ag2": {"Vzz_1e21_V_per_m2": 10.2, "asymmetry": 0.0}, "Zn": {"Vzz_1e21_V_per_m2": -0.91, "asymmetry": 0.0, "Vzz_axis": "along c", "isotope": "67Zn", "quadrupole_coupling_size_MHz": 2.67, "highest_NQR_line_MHz": 0.801}, "Si": {"Vzz_1e21_V_per_m2": 0.134, "asymmetry": 0.0}, "O": {"Vzz_1e21_V_per_m2": 4.52, "asymmetry": 0.62, "isotope": "17O", "quadrupole_coupling_size_MHz": 2.8, "highest_NQR_line_MHz": 0.789}}}, "ground_state": {"method": "r²SCAN", "program": "dft", "energy_above_hull_meV_per_atom": 14, "magnetic_order": "none"}, "run_times": {"this_property": ["r²SCAN single point with electric field gradients (8 atoms, 432 k-points): 12 s on 4 vCPUs (AMD EPYC)."]}}